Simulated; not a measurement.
{"property": "XPS core-level shifts at a defect", "host": "4H-SiC", "formula": "SiC", "space_group": "P6_3mc", "defect": "Cl on a site of C next to Mg on a site of Si", "symbol": "Cl_C–Mg_Si(+1)", "charge": 1, "series": ["Core-level shifts of Cl in 4H-SiC", "Core-level shifts of Mg in 4H-SiC", "Core-level shifts of the host's atoms around a guest on a site of C next to Mg on a site of Si in 4H-SiC"], "method": "Every value is calculated by DFT, and not measured, in the plane-wave PAW program VASP 6.6.1. The cell has 160 sites, on a lattice from r²SCAN in our DFT code, with one mean-value k-point, a cutoff of 410 eV and the PAW files C, Cl_GW, Mg_GW and Si_GW. The start is the lowest state of this charge in an earlier search of many sites, shapes and spins, in r²SCAN and HSE06. Its relaxation is in the meta-GGA r²SCAN, as a closed shell. That state's bonds, charges and core levels are used to choose at most three atoms, within 5.5 Å of the defect. On that structure, r²SCAN, the screened hybrid HSE06 and the GGA PBEsol give each one's binding energy as the difference of two total energies (ΔSCF), without and with a whole core hole. Its electron leaves the cell, the valence electrons relax, and the atoms and the other core electrons are held. The hole has no spin, and there is no spin–orbit coupling. Such an energy holds a constant of the PAW file, so only its shift is given, from a reference in the same supercell. Our own code aligns each cell with the perfect one by its far atoms' core levels, and takes out the potential of a charged defect's images, as Kumagai and Oba's point charges (Phys. Rev. B 89, 195205) in the crystal's calculated static permittivity. Bader charges are from critic2, with the smooth valence density summed in the whole density's basins, so they can differ from all-electron ones. The warm-ups start from neutral atoms' density, which in a charged cell draws a harmless warning from VASP's mixer (BRMIX).", "definitions": "A positive shift is to a higher binding energy. It's that between two peaks of one sample, with one Fermi level, in the limit of few defects. A defect that moves the Fermi level also moves all the peaks together, which isn't counted. A charged defect's own potential is counted, with no screening by free carriers or by a nearby defect of the other sign. The initial-state part is from the Kohn–Sham core level in the ground state, and the screening part is the rest, which is negative where the electrons screen the hole better than at the reference. The final state is the one that an SCF with a closed shell reached, and there are no satellites, widths or intensities. Few atoms lie beside a dilute defect, so a shift doesn't show that its peak could be seen. A small v is a vacancy.", "lab_check": "This method missed its lab check, whose mark was a mean miss of 25%. On 36 shifts of a host's atom with one or two known bonds changed, r²SCAN's mean miss was 0.63 eV, or 56% of the measured shifts' mean size (59% in HSE06 and 52% in PBEsol). Of the 34 that were measured at 0.3 eV or more, it gave 33 the right sign and 1 almost no shift, but it gave the smaller shift of Si–H in silicon the wrong sign. All are lines of O, C, Si, Ge or As, so no metal's line was checked, and none was measured at a lone defect in a bulk crystal. They are of the same bond at a surface, at an interface or in a film, where its strain, screening and charge differ. Our shift was too large in 13 of the 14 where our defect was charged (mostly O–H), and too small in 15 of the 22 where it was neutral. On 6 shifts between two forms of a guest, mostly in heavily doped or implanted samples, r²SCAN's mean miss was 2.55 eV (89%), with every sign right. Most of that miss is from two shifts in SiO₂ between forms of opposite charge, which it made about 2.5 times too large.", "known_error": "In our tests in r²SCAN, a cell about twice as large moved 35 shifts at 16 charged defects by a mean 0.02 eV (1.5% of their mean size) and at most 0.08, and 12 shifts at 6 neutral ones by a mean 0.04 eV (6%) and at most 0.15, at a deep defect in silicon. A cutoff of 600 eV with harder PAW files for the light elements moved 20 shifts by a mean 0.01 eV (0.7%). Like atoms' core levels in the perfect cells differ by up to 0.04 eV, and mostly by under 0.01, so a shift of under 0.1 eV means little. Searching 61 defects again, with three times the random moves, found a lower state at 7 of their 183 stable charges (4%).", "notes": ["In our test on one pair of gas molecules, the frozen core of this PAW file for Mg made the Mg 2p shift 13% larger than all-electron ΔSCF's in PySCF."], "lines": [{"line": "Cl 2p", "atom": "Cl1", "which": "the defect's own Cl", "neighbours_in_r²SCAN": "3 Si at 2.24 to 2.31 Å and 1 Mg at 2.33 Å", "Bader_charge_in_r²SCAN_e": -0.94, "against": "the line of Cl_C(+3) in the same crystal", "shift_eV": {"r²SCAN": -0.9, "HSE06": -0.91, "PBEsol": -0.89}, "agreement_between_methods": "The three methods agree on the sign. They span 0.02 eV, or 2% of their mean size.", "parts_in_r²SCAN_eV": {"initial_state": -1.05, "screening": 0.15}, "alignment_and_images_included_in_r²SCAN_eV": -0.72, "reference_sites_in_r²SCAN": [{"neighbours": "4 Si at 2.28 to 2.38 Å", "Bader_charge_e": -0.92}]}, {"line": "Mg 2p", "atom": "Mg2", "which": "the defect's own Mg", "neighbours_in_r²SCAN": "3 C at 2.01 Å and 1 Cl at 2.33 Å", "Bader_charge_in_r²SCAN_e": 1.55, "against": "the line of Mg_Si(-2) in the same crystal", "shift_eV": {"r²SCAN": 1.7, "HSE06": 1.72, "PBEsol": 1.64}, "agreement_between_methods": "The three methods agree on the sign. They span 0.08 eV, or 5% of their mean size.", "parts_in_r²SCAN_eV": {"initial_state": 1.66, "screening": 0.04}, "alignment_and_images_included_in_r²SCAN_eV": 1.06, "reference_sites_in_r²SCAN": [{"neighbours": "4 C at 2.08 to 2.10 Å", "Bader_charge_e": 1.56}]}, {"line": "C 1s", "atom": "C5", "which": "the C whose bonds the defect changes most, or one of several such, which is on or near a site of its own, 2.0 Å from the nearest part of the defect", "neighbours_in_r²SCAN": "3 Si at 1.81 to 1.83 Å and 1 Mg at 2.01 Å", "Bader_charge_in_r²SCAN_e": -2.75, "against": "the line of C on the same kind of site in the perfect crystal", "shift_eV": {"r²SCAN": -0.91, "HSE06": -0.93, "PBEsol": -0.84}, "shift_from_the_mean_line_of_all_its_sites_eV": {"r²SCAN": -0.88, "HSE06": -0.9, "PBEsol": -0.81}, "agreement_between_methods": "The three methods agree on the sign. They span 0.09 eV, or 10% of their mean size.", "parts_in_r²SCAN_eV": {"initial_state": -0.9, "screening": -0.01}, "alignment_and_images_included_in_r²SCAN_eV": 0.34, "reference_sites_in_r²SCAN": [{"share": 0.5, "neighbours": "4 Si at 1.88 to 1.90 Å", "Bader_charge_e": -2.73, "shift_from_the_mean_eV": -0.03}, {"is_this_atom's": true, "share": 0.5, "neighbours": "4 Si at 1.89 Å", "Bader_charge_e": -2.73, "shift_from_the_mean_eV": 0.03}]}], "structure_in_r²SCAN": {"shape": "One Cl lies on a 4-fold site of C, with 3 Si at 2.24 to 2.31 Å and 1 Mg at 2.33 Å. One Mg lies 0.39 Å from a 4-fold site of Si, with 3 C at 2.01 Å and 1 Cl at 2.33 Å. Those two atoms are 2.33 Å apart. The site of C that holds Cl is of kind 2 of 2, which has 4 Si at 1.89 Å in the perfect crystal. The site of Si that holds Mg is of kind 2 of 2, which has 4 C at 1.89 to 1.90 Å in the perfect crystal.", "largest_force_eV_per_Å": 0.01, "triplet_above_the_closed_shell_at_this_structure_and_k_point_eV": 2.42, "nearest_and_most_shifted_atoms": {"columns": "atom, x, y and z (Å from the defect's middle), Bader charge (e), and initial-state shift (eV; C 1s, Cl 2p, Mg 2p and Si 2p) from its own site in the perfect crystal, or for one of the defect's own atoms from its reference", "rows": ["Cl1 -0.003 -1.087 -0.415 -0.94 -1.05", "Mg2 0.004 1.087 0.415 +1.55 +1.66", "C3 1.726 1.701 -0.429 -2.75 -0.90", "C4 0.002 0.707 2.393 -2.75 -0.85", "C5 -1.719 1.697 -0.432 -2.75 -0.90", "Si6 -1.832 -2.101 0.400 +2.71 +1.38", "Si7 1.829 -2.093 0.402 +2.71 +1.34", "Si8 0.000 -1.041 -2.720 +2.72 +1.42", "Si9 -1.581 3.388 0.255 +2.73 -0.01", "Si10 1.588 3.396 0.254 +2.73 -0.03", "Si11 -1.528 1.598 2.840 +2.75 -0.02", "Si12 1.535 1.598 2.840 +2.75 -0.02", "C13 0.002 -2.855 -2.905 -2.74 +0.73", "C14 1.547 -3.725 -0.355 -2.73 +0.72", "C15 -1.550 -3.739 -0.354 -2.73 +0.75", "C16 -1.569 -0.146 -2.903 -2.74 +0.66"]}, "references": {"Cl_C(+3)": "One Cl lies on a 4-fold site of C, with 4 Si at 2.28 to 2.38 Å. The site of C that holds Cl is of kind 2 of 2, which has 4 Si at 1.89 Å in the perfect crystal.", "Mg_Si(-2)": "One Mg lies on a 4-fold site of Si, with 4 C at 2.08 to 2.10 Å. The site of Si that holds Mg is of kind 1 of 2, which has 4 C at 1.88 to 1.89 Å in the perfect crystal."}, "primitive_cell_Å": ["3.0779 0.0000 0.0000", "-1.5390 2.6655 0.0000", "0.0000 0.0000 10.0772"], "supercell_matrix": [[0, 4, 0], [2, -1, -1], [-5, -2, 0]], "nearest_image_Å": 12.3}, "run_times": ["r²SCAN relaxation in VASP, with core levels and a triplet's single point, 3 runs (160 atoms): 345 to 731 s each on 16 vCPUs (AMD EPYC, Intel Xeon).", "r²SCAN relaxation of the perfect cell in VASP, with core levels and Bader charges (160 atoms): 369 s on 16 vCPUs (AMD EPYC).", "r²SCAN single point in VASP, and its Bader charges in critic2, 4 runs (160 atoms): 202 to 309 s each on 16 vCPUs (AMD EPYC, Intel Xeon).", "r²SCAN single points without a core hole and with each, in VASP, from a semilocal warm-up, 4 runs (160 atoms): 379 to 1,352 s each on 16 vCPUs (AMD EPYC, Intel Xeon).", "HSE06 single point without a core hole, in VASP, from a semilocal warm-up, 4 runs (160 atoms): 651 to 764 s each on 16 vCPUs (AMD EPYC, Intel Xeon).", "HSE06 single point with a core hole, in VASP, from a semilocal warm-up, 7 runs (160 atoms): 522 to 1,168 s each on 16 vCPUs (AMD EPYC, Intel Xeon).", "PBEsol single points without a core hole and with each, in VASP, from a semilocal warm-up, 4 runs (160 atoms): 136 to 249 s each on 16 vCPUs (AMD EPYC, Intel Xeon).", "PBEsol single point without a core hole, in VASP, from a semilocal warm-up (160 atoms): 72 s on 16 vCPUs (AMD EPYC)."]}